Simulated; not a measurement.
{"formula": "TaCrGaC", "space_group": "P-3m1", "property": "magnetic ordering temperature, exchange couplings and magnons", "method": {"name": "r²SCAN linear response, with a classical Monte Carlo", "program": "The DFT code and UppASD 6.0.2"}, "notes": ["The spins are turned slightly, with all the electrons free to relax, and the energy is mapped on E = −Σ J e·e over pairs of unit vectors, so a positive J favours parallel spins.", "The Curie–Weiss temperature is much rougher than an ordering temperature, and can have the wrong sign where couplings compete.", "A coupling's neighbours are the number of such pairs that an atom of its first site has, on average.", "The values leave out spin–orbit coupling.", "The remaining notes are on the crystal's structure and ground state.", "r²SCAN puts the magnetic metals Cr, Fe and Co too low in energy beside many of their compounds, so one that has been made can seem unstable, most of all where that element is among its competing phases.", "r²SCAN can give a metal moments that are too large, or that the real one lacks, and can choose the wrong order."], "caution": "Some of these results are doubtful; see the notes after them.", "values": {"neel_temperature_K": 726, "mean_field_temperature_K": 1130, "curie_weiss_temperature_K": 64, "model_keeps_the_order": true, "magnon_bandwidth_meV": 409, "fastest_magnon_speed_km_per_s": 45, "mean_spins_with_what_they_induce_μB": {"Cr": 2.27}, "chief_couplings": [{"pair": "Cr–Cr", "distance_Å": 2.66, "neighbours": 3, "spins": "opposed", "J_meV": -30.9}, {"pair": "Cr–Cr", "distance_Å": 3.06, "neighbours": 6, "spins": "parallel", "J_meV": 25.4}, {"pair": "Cr–Cr", "distance_Å": 4.06, "neighbours": 3, "spins": "opposed", "J_meV": -28.0}, {"pair": "Cr–Cr", "distance_Å": 5.3, "neighbours": 6, "spins": "parallel", "J_meV": 5.2}, {"pair": "Cr–Cr", "distance_Å": 6.12, "neighbours": 6, "spins": "parallel", "J_meV": -13.7}, {"pair": "Cr–Cr", "distance_Å": 9.18, "neighbours": 6, "spins": "parallel", "J_meV": 6.7}, {"pair": "Cr–Cr", "distance_Å": 9.56, "neighbours": 6, "spins": "opposed", "J_meV": 1.9}, {"pair": "Cr–Cr", "distance_Å": 11.24, "neighbours": 3, "spins": "opposed", "J_meV": -0.8}]}, "structure": {"cell": {"a": 3.061, "c": 13.09}, "sites": [["Ta", "2d", "1/3", "2/3", 0.0956], ["Cr", "2d", "1/3", "2/3", 0.424], ["Ga", "2d", "1/3", "2/3", 0.7354], ["C", "1a", 0, 0, 0], ["C", "1b", 0, 0, 0.5]], "relaxed_in": "r²SCAN", "starting_structure": "a calculated one from the Open Quantum Materials Database"}, "ground_state": {"method": "r²SCAN", "program": "dft", "energy_above_hull_meV_per_atom": 81, "magnetic_order": "antiferromagnetic"}, "notes_on_the_results": {"notes": ["In this calculation it is a metal.", "All of one atom's couplings add up to: Cr +292 meV. In such a sum each counts as positive where it favours this order. The model fades them out between 12 and 24 Å, and each sum is of the faded ones, though the chief couplings are given whole. In the model, parallel spins lie 138 meV per spin above this order, with the structure held.", "In the model this order is stable against every small turn, so no spiral, canting or other order lies lower.", "Couplings that oppose this order cancel 34% of those that favour it. The Monte Carlo's figure is sensitive to errors in that share.", "The magnons are from linear spin-wave theory without anisotropy. The higher magnons would be broadened by the electrons' spin flips.", "The response is on a k-mesh of 972 points, with a smearing of 0.1 eV.", "A metal's distant couplings converge slowly. In our test on 142 metals of up to 16 atoms, by the force theorem, a k-mesh 1.5 times as fine, with the couplings faded out by 36 Å, changed the mean-field temperature by a median 1%. It changed those stiffnesses and magnon speeds that we would give as values by a median 3%, and one in ten by over 14%, and it reversed the order's stability against small turns in 9 of the metals."]}, "run_times": {"this_property": ["r²SCAN single point (8 atoms, 162 k-points, spin-polarised, light settings): 15 s on 4 vCPUs (Intel Xeon).", "r²SCAN single point with exchange couplings (8 atoms, 972 k-points, spin-polarised): 8.6 min on 8 vCPUs (Intel Xeon).", "UppASD, classical Heisenberg Monte Carlo temperature scan with the model's ground state and spin waves (2 spins and 1,082 couplings per cell, supercells of some thousands of spins): 4.8 min on 4 vCPUs (AMD EPYC).", "Together these used 89 vCPU-minutes."]}}